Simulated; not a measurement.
{"formula": "Ag3Hf2F14", "space_group": "P-1", "property": "Bader charges", "method": {"name": "r²SCAN, with Bader's analysis of the density", "program": "our DFT code", "known_error": "In our tests on over 100 crystals, our DFT code's and VASP's mean charges of an element differed by 0.01 e in the median, and by about 0.3 e at most, in perchlorates, where our DFT code's match a calculation with all the electrons."}, "notes": ["Sites are numbered by element in the order of the structure's list, and are given only where an element's atoms differ by 0.05 e or more.", "A Bader charge is not an oxidation state: in a salt it's usually smaller, and in an alloy it also counts how the atoms share the space.", "Our own script averages the atoms' charges, and gives any maximum of the density on a bond between two like atoms of a non-metal or metalloid to those atoms.", "The values leave out spin–orbit coupling.", "The remaining notes are on the crystal's structure and ground state.", "r²SCAN can choose the wrong magnetic order, or give one to a crystal that really has none."], "caution": "The crystal's structure or ground state is in some doubt; see the notes after the results.", "structure": {"cell": {"a": 5.635, "b": 5.688, "c": 9.214, "alpha": 87.82, "beta": 88.52, "gamma": 71.94}, "sites": [["Ag", "1a", 0, 0, 0], ["Ag", "2i", 0.1835, 0.1924, 0.6077], ["Hf", "2i", 0.4052, 0.4063, 0.2138], ["F", "1b", 0, 0, 0.5], ["F", "1e", 0.5, 0.5, 0], ["F", "2i", 0.157, 0.2852, 0.1264], ["F", "2i", 0.1591, 0.5097, 0.3899], ["F", "2i", 0.1722, 0.7639, 0.1728], ["F", "2i", 0.31, 0.8965, 0.8573], ["F", "2i", 0.3582, 0.4214, 0.712], ["F", "2i", 0.4966, 0.8599, 0.6184]], "relaxed_in": "r²SCAN", "starting_structure": "a measured one from the Crystallography Open Database"}, "values": {"mean_charges_e": {"Ag": 1.34, "Hf": 2.93, "F": -0.71}, "charges_of_unlike_sites_e": {"F1": -0.58, "F2": -0.77, "F3": -0.73, "F4": -0.7, "F5": -0.71, "F6": -0.71, "F7": -0.72, "F8": -0.7}, "mean_basin_volumes_Å3": {"Ag": 15.3, "Hf": 9.5, "F": 15.1}}, "ground_state": {"method": "r²SCAN", "program": "our DFT code", "energy_above_hull_meV_per_atom": 25, "magnetic_order": "antiferromagnetic"}, "notes_on_the_results": {"notes": ["The remaining notes are on the crystal's structure and ground state.", "The crystal's relaxation began in space group C2/m with 19 atoms in the primitive cell, and didn't keep that symmetry.", "Without a U, the gap in r²SCAN of a compound with moments on an open d shell can be several times too narrow."]}, "run_times": {"this_property": ["Our DFT code, r²SCAN single point with Bader charges (38 atoms, 96 k-points, spin-polarised): 5.7 min on 16 vCPUs (Intel Xeon)."]}}